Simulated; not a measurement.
{"formula": "BaZnWF7", "space_group": "P2_1/c", "property": "band gap", "method": {"name": "HSE06, without phonons or spin–orbit coupling", "program": "dft", "known_error": "In our one test on a magnet of a 4d or 5d metal HSE06's gap was about 2 eV wider than the measured one, and in 44 magnetic insulators of 3d metals it missed by 0.7 eV on average."}, "notes": ["Excitations within a partly filled d shell can absorb light far below this gap.", "Spin–orbit coupling, which is left out, may change this gap.", "An atomic sphere holds only a third to three quarters of a 4d or 5d ion's spin.", "Coordinates of k are in the reciprocal axes of the conventional cell.", "The remaining notes are on the crystal's structure and ground state.", "The gap in r²SCAN+U may be too narrow, but a U on Mo or W can also open a gap in a crystal that is really a metal.", "The magnetic orders were compared without spin–orbit coupling, which is strong on W, and can change which is lowest.", "r²SCAN+U can choose the wrong magnetic order, or give one to a crystal that really has none."], "caution": "The crystal's structure or ground state is in some doubt; see the notes after the results.", "values": {"band_gap_eV": 3.24, "gap_type": "direct", "valence_top_at": "Γ", "conduction_bottom_at": "Γ", "least_direct_gap_eV": 3.24, "band_gap_with_spin_orbit_eV": null, "sizes_of_the_largest_moments_within_atomic_spheres_μB": {"W": 1.46}}, "structure": {"cell": {"a": 5.656, "b": 10.124, "c": 9.765, "beta": 92.5}, "sites": [["Ba", "4e", 0.2389, 0.1759, 0.0048], ["Zn", "4e", 0.1858, 0.6061, 0.8078], ["W", "4e", 0.3044, 0.6105, 0.1825], ["F", "4e", 0.0058, 0.7123, 0.2451], ["F", "4e", 0.0984, 0.5406, 0.6282], ["F", "4e", 0.1356, 0.0635, 0.6209], ["F", "4e", 0.2375, 0.7008, 0.9909], ["F", "4e", 0.3705, 0.0466, 0.38], ["F", "4e", 0.3991, 0.538, 0.3724], ["F", "4e", 0.4752, 0.7162, 0.7463]], "relaxed_in": "r²SCAN+U (U = 3 eV on W)", "starting_structure": "a calculated one from the Alexandria database"}, "ground_state": {"method": "r²SCAN+U", "program": "dft", "energy_above_hull_meV_per_atom": 40, "band_gap_eV": 3.42, "band_gap_with_spin_orbit_eV": 3.3, "magnetic_order": "antiferromagnetic", "kind_of_order_is_decided_in_this_method": false}, "notes_on_the_results": {"notes": ["The valence bands are as high at the zone-boundary point k = (0.5, 0, −0.5), to within 0.01 eV.", "HSE06 with spin–orbit coupling isn't set up here for magnets. The change that the coupling makes in r²SCAN+U would leave a gap of 3.12 eV, but what it does to this partly filled shell there needn't hold in HSE06.", "The remaining notes are on the crystal's structure and ground state.", "The lowest calculated mixture of competing phases rests on the fitted energy of W, with which that metal's compounds are usually off by 0.1 eV for each of its atoms, and seldom by over 0.3. Alloys and other metal-rich compounds of W are left out in r²SCAN+U, and one of them might lower the mixture.", "The magnetic order is undecided, since the lowest states are too close to rank with confidence.", "The gap depends on the order: in r²SCAN+U and on the same k-points, another state, with a net moment of 1.5 μB per formula unit, has a gap that is 0.14 eV narrower.", "The ground state's band edges weren't searched for again with spin–orbit coupling, so its gap with that may be too wide."]}, "run_times": {"this_property": ["HSE06 single point with band energies (40 atoms, 12 k-points, bands at 6 k-points, spin-polarised): 3.1 min on 32 vCPUs (Intel Xeon).", "PBEsol+U single point (40 atoms, 4 k-points, spin-polarised): 26 s on 4 vCPUs (Intel Xeon).", "HSE06 single point (40 atoms, 12 k-points, spin-polarised): 55 s on 16 vCPUs (AMD EPYC).", "Together these used 1.9 vCPU-hours."]}}